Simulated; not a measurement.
{"formula": "Na3NpV2S6", "space_group": "C2/m", "property": "magnetic ground state among collinear orders", "method": {"name": "r²SCAN", "program": "dft", "known_error": "On compounds of Ce, Yb and the actinides in our tests, it told rightly whether a magnet has a net moment or is an antiferromagnet in 29 of 41, and gave moments to 30 of 43 that have no magnetic order."}, "notes": ["The moments are spins alone, and a site's is that within a sphere whose radius is about 0.4 of its atom's shortest bond.", "A label such as S1 counts that element's sites, in the structure's order.", "The values with spin–orbit coupling rest on a further run, with no atom moved and the spins started along c. All the others leave it out. A small change in an actinide's spin doesn't show that the coupling matters little.", "A partly filled 5f shell has several states in r²SCAN, and a calculation can end in one that is up to 0.1 eV per atom above the lowest, with another gap and another ranking of the magnetic orders.", "The moments on neptunium are the spins alone, without the orbital moment, which opposes the spin and is usually as large or larger. The real moments on neptunium, and their order, may be quite different, or they may vanish.", "r²SCAN puts the filled 5f levels of neptunium too high and the empty ones too low, so the real gap may be much wider than r²SCAN's."], "caution": "Some of these results are doubtful; see the notes after them.", "structure": {"cell": {"a": 6.403, "b": 11.21, "c": 6.959, "beta": 108.06}, "sites": [["Na", "2a", 0, 0, 0], ["Na", "4g", 0, 0.3372, 0], ["Np", "2d", 0, 0.5, 0.5], ["V", "4h", 0, 0.1716, 0.5], ["S", "4i", 0.2161, 0, 0.7119], ["S", "8j", 0.2502, 0.3237, 0.7165]], "relaxed_in": "r²SCAN", "starting_structure": "a calculated one from the Alexandria database"}, "values": {"magnetic_order": "ferromagnetic", "kind_of_order_is_decided_in_this_method": true, "net_moment_μB_per_formula_unit": 8.0, "magnetisation_T": 0.39, "site_moments_μB": {"Np": 3.12, "V": 2.03, "S1": -0.05, "S2": -0.06}, "with_spin_orbit": {"sizes_of_spin_moments_μB": {"Np": 2.95, "V": 2.04}, "net_spin_moment_μB_per_formula_unit": 7.87}, "without_it_on_the_same_k_points": {"sizes_of_spin_moments_μB": {"Np": 3.12, "V": 2.03}, "net_spin_moment_μB_per_formula_unit": 8.0}, "list_of_orders_from_another_structure_or_filling": [{"order": "parallel spins", "energy_meV_per_magnetic_atom": 0}, {"order": "spins opposed in none of the V–V pairs at 3.73 Å, none of the Np–V pairs at 3.74 Å, all at 6.91 Å and all of the V–V pairs at 6.91 Å", "energy_meV_per_magnetic_atom": 1.6}, {"order": "spins opposed in half of the V–V pairs at 3.73 Å, 1/3 of the Np–V pairs at 3.74 Å, none at 6.91 Å and 1/4 of the V–V pairs at 6.91 Å", "energy_meV_per_magnetic_atom": 19.9}, {"order": "spins opposed in all of the V–V pairs at 3.73 Å, 1/3 of the Np–V pairs at 3.74 Å, all at 6.91 Å and half of the V–V pairs at 6.91 Å", "energy_meV_per_magnetic_atom": 36}, {"order": "Np opposed to V (spins opposed in none of the V–V pairs at 3.73 Å, all of the Np–V pairs at 3.74 Å, all at 6.91 Å and none of the V–V pairs at 6.91 Å)", "energy_meV_per_magnetic_atom": 49}]}, "ground_state": {"method": "r²SCAN", "program": "dft", "energy_above_hull_meV_per_atom": 0}, "notes_on_the_results": {"notes": ["By their coarse meshes of k-points, the list's energies can be several meV off.", "The runs in the list of orders had another structure, spin state or filling of the orbitals than the ground state, so their energies don't measure the coupling of its spins.", "This is the lowest state found from 17 collinear starts. The list's distances and energies, per Np or V atom, are from rougher runs with fewer k-points, on the structure to which parallel spins first relaxed. With the two compared states relaxed and with the full k-points, the best other state of short period (spins opposed in half of the V–V pairs at 3.73 Å, 1/3 of Np–V at 3.74 Å, half at 6.91 Å and 1/4 of V–V at 6.91 Å) lies 22 meV per Np or V atom higher. An order that turns over less often, as with two layers up and two down, or unevenly, as with one spin in four, lies closer to parallel spins, at +19.4 meV per Np or V atom with the full k-points, but isn't counted as the best other state. The list leaves out further states, from +29 up.", "Parallel spins gain 23 meV per Np or V atom by a distortion that changes the crystal's symmetry, to which an opposed order led. Much of that gain may come from another filling of the f orbitals, and not from the atoms' moves.", "A distortion to a lower symmetry shifts atoms by up to 0.10 Å, which is averaged out in the structure that is given. Before that averaging, V has 6 S at 2.47 to 2.56 Å; Np has 6 S (4 at 2.67 and 2 at 2.71 Å).", "Another order, which lay 1.6 meV per Np or V atom above parallel spins in the rougher runs, has no final run on this state's structure. So their lead may be smaller."]}}